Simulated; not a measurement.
{"formula": "LiTlPbI4", "space_group": "P2_1/m", "property": "electric field gradients and quadrupole couplings", "method": {"name": "r²SCAN+rVV10", "program": "dft", "known_error": "In our tests on 74 crystals, 83 quadrupole couplings of various elements lay typically 10% from the measured ones, and within 25% four times in five, though small ones can be far off."}, "notes": ["The gradients are for atoms at rest. Vzz is the tensor's principal value of largest size. A coupling is the size of eQVzz/h, for the isotope's tabulated quadrupole moment Q (Stone, IAEA, INDC(NDS)-0833, 2021). A site's number counts its element's sites in the structure's order.", "Spin–orbit coupling is left out, which can move the gradients at and beside Tl, Pb and I. In our tests it moved some heavy elements' by next to nothing, and Bi's in Bi₂Se₃ by over half.", "We haven't compared a gradient at Tl and Pb with measurement, so the known error doesn't cover it.", "The remaining notes are on the crystal's structure and ground state.", "Without spin–orbit coupling, the gap in r²SCAN+rVV10 of a halide of Tl or Pb is typically about 10% too narrow.", "With spin–orbit coupling a gap in r²SCAN+rVV10 is usually too narrow, so it needn't be nearer the real one than the gap without."], "caution": "Some of these results are doubtful; see the notes after them.", "structure": {"cell": {"a": 7.492, "b": 7.954, "c": 9.236, "beta": 108.09}, "sites": [["Li", "2e", 0.2297, 0.25, 0.311], ["Tl", "2e", 0.7788, 0.25, 0.9453], ["Pb", "2e", 0.7693, 0.25, 0.4373], ["I", "2e", 0.4377, 0.25, 0.1216], ["I", "2e", 0.4506, 0.25, 0.6016], ["I", "4f", 0.018, 0.0076, 0.7335]], "relaxed_in": "r²SCAN+rVV10", "starting_structure": "a calculated one from the Alexandria database"}, "values": {"sites": {"Li": {"Vzz_1e21_V_per_m2": -0.014, "asymmetry": 0.16, "isotope": "7Li", "quadrupole_coupling_size_MHz": 0.013, "highest_NQR_line_MHz": 0.007}, "Tl": {"Vzz_1e21_V_per_m2": -8.26, "asymmetry": 0.97}, "Pb": {"Vzz_1e21_V_per_m2": 19.2, "asymmetry": 0.34}, "I1": {"Vzz_1e21_V_per_m2": -17.3, "asymmetry": 0.86, "Vzz_axis": "along b", "isotope": "127I", "quadrupole_coupling_size_MHz": 288, "highest_NQR_line_MHz": 78.0}, "I2": {"Vzz_1e21_V_per_m2": -14.0, "asymmetry": 0.77, "Vzz_axis": "along b", "isotope": "127I", "quadrupole_coupling_size_MHz": 233, "highest_NQR_line_MHz": 63.9}, "I3": {"Vzz_1e21_V_per_m2": -16.7, "asymmetry": 0.39, "Vzz_axis": "towards a neighbouring Li", "isotope": "127I", "quadrupole_coupling_size_MHz": 278, "highest_NQR_line_MHz": 81.1}}}, "ground_state": {"method": "r²SCAN+rVV10", "program": "dft", "energy_above_hull_meV_per_atom": 43, "magnetic_order": "none"}, "notes_on_the_results": {"notes": ["By Löwdin's projections, I1's p orbital along the axis of Vzz holds 1.89 electrons, and the two across it 1.75 each on average; I2's p orbital along the axis of Vzz holds 1.90 electrons, and the two across it 1.76 each on average; I3's p orbital along the axis of Vzz holds 1.90 electrons, and the two across it 1.73 each on average. These counts move charge from anions to cations, so they compare only between sites with like neighbours, and to about 0.03 electron. In our tests an imbalance of under 0.2 electron followed the gradient poorly.", "Where the asymmetry is near 1, Vzz's sign and axis say little."]}, "run_times": {"this_property": ["r²SCAN+rVV10 single point with electric field gradients (14 atoms, 80 k-points): 16 s on 16 vCPUs (AMD EPYC).", "r²SCAN+rVV10 single point (14 atoms, 80 k-points): 19 s on 16 vCPUs (AMD EPYC).", "Together these used 9.3 vCPU-minutes."]}}